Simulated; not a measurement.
{"formula": "FrMnF4", "space_group": "P4/n", "property": "orbital make-up of the electronic states", "method": {"name": "r²SCAN+U (U = 1.7 eV on Mn), with Löwdin's projections of the states", "program": "our DFT code", "known_error": "In our tests on eleven compounds of Cr to Ni, VASP's U, which acts on other orbitals than our DFT code's, gave the d states 1 to 9 points more of the valence edge, in one made the lowest empty state another band's, and moved the d states' centre up by up to 0.4 eV and the anion's p down by up to 0.6 in the five where those were compared, while another choice of orbitals often changes a share by 10 to 60% of itself."}, "notes": ["Our DFT code projects the states on free atoms' orbitals, made orthogonal by Löwdin's method, and our own script averages over energy, so counts and shares are approximate.", "A shell's centre is the mean energy of the middle 80% of its filled states, over all its element's atoms, and its marks are the means around their 10% and 90% points. Its count includes its share of the bonds, so a formally empty shell has one too.", "What a shell has below the lowest energy that is counted, as in the 2s bands of N, O and F, is left out, so its count can be short.", "Energies are from the valence-band top, and states are counted down to −12 eV. A shell may have gaps between its marks, so its centre is a mean and needn't be a level. Weight in a distant band can pull a mark far out, and the centre too.", "The U lowers the filled states of the shell that it acts on and raises the empty ones, so these figures depend on its size.", "The shares of the highest filled and the lowest empty state are means over any states that are degenerate with them. Those within 0.3 eV can differ, since a flatter band nearby can outweigh that state.", "The rest of the states lies in shells that aren't named, such as most elements' outer s, or in no orbital, as between the atoms. Most metals' empty p shells aren't projected on, so their neighbours' counts and shares take in part of that weight.", "The values leave out spin–orbit coupling.", "The remaining notes are on the crystal's structure and ground state.", "Nearly all the compounds of Fr from which the hull is built are copies of like elements' compounds, so a missing competing phase is likelier than usual.", "In our tests on five chlorides and bromides, the gap in r²SCAN with a U was up to 1.5 eV too narrow. We have tested no fluoride, whose gap may be several eV too narrow.", "r²SCAN+U can choose the wrong magnetic order, or give one to a crystal that really has none."], "caution": "The crystal's structure or ground state is in some doubt; see the notes after the results.", "values": {"filled_shells": {"Mn 3d": {"electrons_per_atom": 4.8, "centre_eV": -3.51, "lower_mark_eV": -5.8, "upper_mark_eV": -1.1}, "F 2p": {"electrons_per_atom": 5.7, "centre_eV": -3.49, "lower_mark_eV": -5.5, "upper_mark_eV": -2.1}}, "shares_within_0.3_eV_of_the_valence_band_top_percent": {"Mn 3d": 56, "F 2p": 39, "the rest": 5}, "shares_within_0.3_eV_of_the_conduction_band_bottom_percent": {"Mn 3d": 62, "F 2p": 34, "the rest": 4}, "shares_of_the_highest_filled_state_percent": {"Mn 3d": 56, "F 2p": 37, "the rest": 7}, "shares_of_the_lowest_empty_state_percent": {"Mn 3d": 64, "F 2p": 31, "the rest": 5}, "other_spins_edge_below_the_valence_band_top_eV": 2.11, "other_spins_edge_above_the_conduction_band_bottom_eV": 1.78, "top_and_bottom_have_opposite_spins": false}, "structure": {"origin_choice": 2, "cell": {"a": 8.054, "c": 6.432}, "sites": [["Fr", "2a", 0.25, 0.75, 0], ["Fr", "2c", 0.25, 0.25, 0.0542], ["Mn", "4e", 0, 0, 0.5], ["F", "8g", 0.002, 0.7315, 0.5396], ["F", "8g", 0.0199, 0.4732, 0.7816]], "relaxed_in": "r²SCAN+U (U = 1.7 eV on Mn)", "starting_structure": "a guess, made by putting other elements into another crystal's structure, with its cell estimated from like compounds, by learned potentials and a fit to DFT's volumes"}, "ground_state": {"method": "r²SCAN+U", "program": "our DFT code", "energy_above_hull_meV_per_atom": 0, "magnetic_order": "ferromagnetic", "kind_of_order_is_decided_in_this_method": false}, "notes_on_the_results": {"notes": ["The remaining notes are on the crystal's structure and ground state.", "The crystal's relaxation began in space group P2/c with 24 atoms in the primitive cell, and ended within 0.03 Å of the higher symmetry of space group P4/n.", "The magnetic order is undecided, since the lowest states are too close to rank with confidence.", "The gap depends on the order: in r²SCAN+U and on the same k-points, another state, with opposed spins and no net moment, has a gap that is 0.11 eV wider.", "The electrons with a U may settle in several states, and this is the lowest that a search found in this cell."]}, "run_times": {"this_property": ["Our DFT code, r²SCAN+U single point with density of states (24 atoms, 36 k-points, 441-point k-mesh for the density of states, spin-polarised): 3.9 min on 16 vCPUs (Intel Xeon)."]}}